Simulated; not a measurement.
{"formula": "Gd2CI", "space_group": "P6_3/mmc", "property": "magnetic moments under pressure", "method": {"name": "r²SCAN, from cells of slightly less and more volume with the shape and atoms relaxed, at 0 K", "program": "dft", "known_error": "In our tests of r²SCAN on three strongly magnetic metals, the net moment's fall with pressure was within 12% of the measured one in two of them, but three times too small in YFe₂, and in 29 crystals whose d ln m/d ln V was 1 or more, another meta-GGA found no magnetic order in half, and typically differed by a factor of two in the rest."}, "notes": ["The values leave out spin–orbit coupling.", "The remaining notes are on the crystal's structure and ground state.", "r²SCAN can choose the wrong magnetic order in a metal."], "structure": {"cell": {"a": 3.822, "c": 14.917}, "sites": [["Gd", "4f", "1/3", "2/3", 0.5848], ["C", "2a", 0, 0, 0], ["I", "2c", "1/3", "2/3", 0.25]], "relaxed_in": "r²SCAN", "starting_structure": "a calculated one from the Materials Project"}, "values": {"log_moment_slope_with_log_volume": 0.08, "hydrostatic_bulk_modulus_GPa": 66.9}, "ground_state": {"method": "r²SCAN", "program": "dft", "energy_above_hull_meV_per_atom": 0, "magnetic_order": "ferromagnetic"}, "notes_on_the_results": {"notes": ["With 2% less and more volume (steps of 0.02 in ln V), and the shape and atoms relaxed, in the same magnetic order, the pressure changes by +1.42 and −1.26 GPa, which is a bulk modulus of 66.9 GPa. Each 1% of volume changes a by 0.31% and c by 0.39%.", "The integral of the spin density's size, which is 3.82 μB per atom, changes by −0.13% when squeezed and by +0.20% when stretched, so d ln m/d ln V is 0.08. The net moment changes by −0.014 and +0.024 μB per formula unit."]}, "run_times": {"this_property": ["r²SCAN relaxation in a fixed cell, 5 runs (8 atoms, 676 k-points, spin-polarised): from 23 s (1 step) to 33 s (3 steps) on 16 vCPUs (AMD EPYC), summing to 2.3 min."]}}